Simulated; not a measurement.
{"formula": "Sr2ScPt4Al3", "space_group": "P-4m2", "property": "optical response and colour of a metal", "method": {"name": "r²SCAN", "program": "dft", "known_error": "In our tests on 21 metals, its reflectance near 633 nm missed the measured one by 4 percentage points in the median, but by 19 to 28 in copper, TiN and AuAl₂, and in an earlier test by 38 in VN."}, "notes": ["The spectrum is that of independent particles, without local fields or spin–orbit coupling. The free electrons' damping isn't calculated, but taken as 0.1 eV. The transitions between bands are smeared by 0.1 eV, and their lifetimes, which would smooth peaks and dips, are left out.", "A reflectance is a flat surface's at normal incidence, and the colour is that of its mirror reflection in daylight. They and ε are means over polarisations. The film is free-standing and has that mean ε, and the sunlight is AM1.5G. The sphere is far smaller than the wavelength, and a value for a range is a mean over photon energy.", "The lowest plasmon is taken as the first energy at which ε₁ rises through zero with an ε₂ under 2, or under 5 if that zero is sharp. The strongest peak of energy loss can lie far higher. Over 8 eV ε₁ often grazes zero, so the plasmon can be many eV wide, and another zero could have counted. Its energy hasn't been tested against measurement."], "structure": {"cell": {"a": 4.388, "c": 10.659}, "sites": [["Sr", "2g", 0, 0.5, 0.2641], ["Sc", "1a", 0, 0, 0], ["Pt", "1c", 0.5, 0.5, 0.5], ["Pt", "1d", 0, 0, 0.5], ["Pt", "2g", 0, 0.5, 0.8578], ["Al", "1b", 0.5, 0.5, 0], ["Al", "2g", 0, 0.5, 0.6161]], "relaxed_in": "r²SCAN", "starting_structure": "a calculated one from the Alexandria database"}, "values": {"unscreened_plasma_energy_of_free_electrons_eV": 3.91, "least_unscreened_plasma_energy_over_polarisations_eV": 2.33, "polarisation_of_plasmon_and_onset": "across c", "lowest_plasmon_eV": 11.79, "interband_onset_eV": null, "reflectance_percent": {"450 nm": 45, "550 nm": 50, "633 nm": 62, "650 nm": 61}, "permittivity_at_633_nm": {"ε1": -8.8, "ε2": 13}, "interband_ε2": {"0.5 eV": 78, "0.75 eV": 49, "1 eV": 28, "1.25 eV": 23, "1.5 eV": 22, "2 eV": 12, "3 eV": 7.9, "5 eV": 5.2}, "plasmonic_quality_−ε1/ε2_at_633_nm": 0.66, "colour_CIELAB": {"L*": 78, "a*": 6, "b*": 7, "C*": 9}, "sunlight_absorbed_by_an_opaque_piece_percent": 39, "daylight_through_a_10_nm_film_percent": 40, "width_of_hyperbolic_range_eV": 0.0, "absorption_of_a_small_sphere_in_water_um2_per_um3": {"400 to 700 nm": 26, "700 to 1350 nm": 6.3}, "mean_interband_ε2_from_800_to_2500_nm": 35}, "ground_state": {"method": "r²SCAN", "program": "dft", "energy_above_hull_meV_per_atom": 33, "magnetic_order": "none"}, "notes_on_the_results": {"notes": ["The free electrons' plasma energy is 3.91 eV (4.5 across c and 2.3 along c). The plasmon is given for light polarised across c, where the crystal conducts best. That polarisation's ε₁ first rises through zero at 2.30 eV, but with an ε₂ of 8.5 that is too damped to count as a plasmon. The lowest zero that is sharp, or has little loss, is the plasmon at 11.79 eV.", "Up to 8 eV, the mean ε₂ of the transitions between bands has a local peak of 5.9 at 6.2 eV. For light polarised across c, the ε₂ of the transitions between bands is already over 1 at 0.3 eV, the lowest energy that is looked at, so no onset is given. A clear window, in which it stays under 1 just above the plasmon, is looked for only where the plasmon lies under 5 eV.", "At 633 nm, by axis, ε is −5.7 + 11i across c and −15 + 17i along c. Depending on the polarisation, it reflects 57% across c and 71% along c, a contrast of 14 points.", "The absorption of a small sphere of it in water has no strong, clear peak between 0.5 and 5 eV, but rises to 78 μm² per μm³ by 5 eV. The sphere's plasmon needs ε₁ near −3.5 and a small ε₂.", "From 4.73 eV to 5.15 eV, ε₁ is negative for one polarisation and positive for another, and that is the widest of several such stretches. But to count as hyperbolic it has to be larger in size than ε₂ in both, and no such range is 0.05 eV wide. Within that stretch it comes nearest at 5.04 eV, where ε is −1.2 + 5.0i across c and 1.4 + 5.8i along c."]}, "run_times": {"this_property": ["r²SCAN single point with independent-particle optics (10 atoms, 294 k-points, 147-point k-mesh for the optics, 154 bands, k·p interpolation between the k-points): 1.9 min on 4 vCPUs (AMD EPYC)."]}}